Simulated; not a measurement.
{"formula": "AgAu4Zn8", "space_group": "Pmm2", "property": "optical response and colour of a metal", "method": {"name": "r²SCAN", "program": "dft", "known_error": "In our tests on 21 metals, its reflectance near 633 nm missed the measured one by 4 percentage points in the median, but by 19 to 28 in copper, TiN and AuAl₂, and in an earlier test by 38 in VN."}, "notes": ["The spectrum is that of independent particles, without local fields or spin–orbit coupling. The free electrons' damping isn't calculated, but taken as 0.1 eV. The transitions between bands are smeared by 0.1 eV, and their lifetimes, which would smooth peaks and dips, are left out.", "A reflectance is a flat surface's at normal incidence, and the colour is that of its mirror reflection in daylight. They and ε are means over polarisations. The film is free-standing and has that mean ε, and the sunlight is AM1.5G. The sphere is far smaller than the wavelength, and a value for a range is a mean over photon energy.", "r²SCAN puts the filled d bands of Au too high, so any transitions from them begin too low, in a true metal by some tenths of an eV.", "The lowest plasmon is taken as the first energy at which ε₁ rises through zero with an ε₂ under 2, or under 5 if that zero is sharp. The strongest peak of energy loss can lie far higher. Over 8 eV ε₁ often grazes zero, so the plasmon can be many eV wide, and another zero could have counted. Its energy hasn't been tested against measurement."], "structure": {"cell": {"a": 2.906, "b": 4.282, "c": 16.521}, "sites": [["Ag", "1a", 0, 0, 0], ["Au", "1a", 0, 0, 0.2697], ["Au", "1b", 0, 0.5, 0.4585], ["Au", "1c", 0.5, 0, 0.7028], ["Au", "1d", 0.5, 0.5, 0.9018], ["Zn", "1a", 0, 0, 0.562], ["Zn", "1a", 0, 0, 0.8446], ["Zn", "1b", 0, 0.5, 0.1067], ["Zn", "1b", 0, 0.5, 0.7502], ["Zn", "1c", 0.5, 0, 0.136], ["Zn", "1c", 0.5, 0, 0.4139], ["Zn", "1d", 0.5, 0.5, 0.3088], ["Zn", "1d", 0.5, 0.5, 0.5997]], "relaxed_in": "r²SCAN", "starting_structure": "a calculated one from the Alexandria database"}, "values": {"unscreened_plasma_energy_of_free_electrons_eV": 6.46, "least_unscreened_plasma_energy_over_polarisations_eV": 4.84, "polarisation_of_plasmon_and_onset": "along b", "lowest_plasmon_eV": 11.43, "interband_onset_eV": null, "reflectance_percent": {"450 nm": 67, "550 nm": 71, "633 nm": 72, "650 nm": 72}, "permittivity_at_633_nm": {"ε1": -17, "ε2": 20}, "interband_ε2": {"0.5 eV": 134, "0.75 eV": 70, "1 eV": 41, "1.25 eV": 39, "1.5 eV": 26, "2 eV": 19, "3 eV": 11, "5 eV": 3.9}, "plasmonic_quality_−ε1/ε2_at_633_nm": 0.85, "colour_CIELAB": {"L*": 87, "a*": 0, "b*": 3, "C*": 3}, "sunlight_absorbed_by_an_opaque_piece_percent": 24, "daylight_through_a_10_nm_film_percent": 21, "width_of_hyperbolic_range_eV": 0.0, "absorption_of_a_small_sphere_in_water_um2_per_um3": {"400 to 700 nm": 14, "700 to 1350 nm": 2.6}, "mean_interband_ε2_from_800_to_2500_nm": 55}, "ground_state": {"method": "r²SCAN", "program": "dft", "energy_above_hull_meV_per_atom": 63, "magnetic_order": "none"}, "notes_on_the_results": {"notes": ["The free electrons' plasma energy is 6.46 eV (6.7 along a, 7.6 along b and 4.8 along c). The plasmon is given for light polarised along b, where the crystal conducts best. That polarisation's ε₁ first rises through zero at 7.97 eV, but with an ε₂ of 2.6 that is too damped to count as a plasmon. With such a loss a zero counts only if its width is under a fifth of its energy, and this one's width is more than that energy. The lowest zero that is sharp, or has little loss, is the plasmon at 11.43 eV.", "For light polarised along b, the ε₂ of the transitions between bands is already over 1 at 0.3 eV, the lowest energy that is looked at, so no onset is given. A clear window, in which it stays under 1 just above the plasmon, is looked for only where the plasmon lies under 5 eV.", "At 633 nm, by axis, ε is −12 + 25i along a, −12 + 15i along b and −26 + 19i along c. Depending on the polarisation, it reflects 67% along a, 68% along b and 81% along c, a contrast of 14 points.", "The absorption of a small sphere of it in water has no strong, clear peak between 0.5 and 5 eV, but rises to 134 μm² per μm³ by 5 eV. The sphere's plasmon needs ε₁ near −3.5 and a small ε₂."]}, "run_times": {"this_property": ["r²SCAN single point with independent-particle optics (13 atoms, 288 k-points, 144-point k-mesh for the optics, 161 bands, k·p interpolation between the k-points): 2.8 min on 4 vCPUs (AMD EPYC)."]}}